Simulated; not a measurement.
{"formula": "YSc2N3", "space_group": "P-3m1", "property": "Seebeck coefficient against doping and temperature", "of": {"carriers": "holes"}, "method": {"name": "Boltzmann equation at a constant relaxation time, on HSE06's bands with spin–orbit coupling, as our own script fitted them to its levels and r²SCAN's", "program": "The DFT code and BoltzTraP2 26.3.1", "known_error": "In our tests on 16 doped crystals with gaps under 1 eV in r²SCAN, it missed 66 measured coefficients by 20 μV/K in the median, and nine in ten by under 70. Our checks add no k-points between the lines that a note describes, so a value can occasionally be off by several times what they show, above all where many bands cross near an edge, as in a supercell."}, "notes": ["Each mass is that of one parabolic band with as many holes and the same conductivity or Seebeck coefficient. Those are of the holes alone, and count the undoped crystal's own among them.", "The values without an axis are for grains of all orientations side by side.", "While one sign of carrier conducts, the coefficient depends on how the relaxation time changes with energy, and not on its length. The second set of values has scattering in proportion to the density of states, which in doped crystals missed measurements by more, nearly always falling short, and sometimes had the wrong sign.", "The highest power factor is sought among the dopings of 10¹⁷ to 10²¹ per cm³ that give the coefficient the carriers' own sign, and leave the Fermi level within 0.5 eV of the gap.", "Doping only moves the Fermi level in the static crystal's bands, which is crude at 10²¹ per cm³. Phonon drag and polarons are left out, and whether the crystal can be so doped or so heated isn't calculated."], "caution": "Some of these results are doubtful; see the notes after them.", "structure": {"cell": {"a": 3.278, "c": 8.029}, "sites": [["Y", "1a", 0, 0, 0], ["Sc", "2d", "1/3", "2/3", 0.3404], ["N", "1b", 0, 0, 0.5], ["N", "2d", "1/3", "2/3", 0.8198]], "relaxed_in": "r²SCAN", "starting_structure": "a calculated one from the Open Quantum Materials Database"}, "values": {"net_doping_per_cm3": [1e+18, 1e+19, 1e+20, 1e+21], "seebeck_coefficient_microvolt_per_K": {"300 K": [460, 274, 128, 35], "600 K": [584, 388, 205, 70], "900 K": [490, 447, 258, 102]}, "seebeck_coefficient_with_scattering_by_density_of_states_microvolt_per_K": {"300 K": [353, 174, 75, 16], "600 K": [490, 297, 138, 34], "900 K": [360, 365, 188, 53]}, "seebeck_coefficient_by_axis_microvolt_per_K": {"a": {"300 K": [468, 281, 129, 35], "600 K": [587, 391, 206, 69], "900 K": [494, 449, 258, 102]}, "c": {"300 K": [446, 262, 124, 35], "600 K": [578, 383, 203, 70], "900 K": [481, 445, 257, 102]}}, "conductivity_over_relaxation_time_1e18_per_ohm_m_s": {"300 K": [0.058, 0.57, 5.6, 52], "600 K": [0.056, 0.56, 5.6, 51], "900 K": [0.065, 0.55, 5.4, 50]}, "conductivity_over_relaxation_time_by_axis_1e18_per_ohm_m_s": {"a": {"300 K": [0.056, 0.55, 5.7, 53], "600 K": [0.056, 0.56, 5.7, 52], "900 K": [0.066, 0.56, 5.5, 51]}, "c": {"300 K": [0.062, 0.59, 5.4, 50], "600 K": [0.055, 0.55, 5.4, 49], "900 K": [0.063, 0.53, 5.2, 48]}}, "undoped_seebeck_coefficient_microvolt_per_K": {"600 K": -285, "900 K": -195}, "undoped_seebeck_coefficient_with_scattering_by_density_of_states_microvolt_per_K": {"600 K": -377, "900 K": -307}, "undoped_seebeck_coefficient_by_axis_microvolt_per_K": {"a": {"600 K": -277, "900 K": -187}, "c": {"600 K": -300, "900 K": -212}}, "undoped_conductivity_over_relaxation_time_1e18_per_ohm_m_s": {"600 K": 0.0011, "900 K": 0.042}, "undoped_conductivity_over_relaxation_time_by_axis_1e18_per_ohm_m_s": {"a": {"600 K": 0.0011, "900 K": 0.042}, "c": {"600 K": 0.0011, "900 K": 0.042}}, "undoped_carriers_of_each_sign_per_cm3": {"600 K": 6900000000000000.0, "900 K": 2.7e+17}, "fermi_level_below_the_valence_band_top_eV": {"300 K": [-0.06, 0.01, 0.1, 0.35], "600 K": [-0.19, -0.07, 0.07, 0.34], "900 K": [-0.35, -0.18, 0.02, 0.32]}, "conductivity_mass_in_electron_masses": {"300 K": [0.49, 0.5, 0.5, 0.54], "600 K": [0.5, 0.5, 0.51, 0.55], "900 K": [0.51, 0.52, 0.52, 0.56]}, "seebeck_mass_in_electron_masses": {"300 K": [0.77, 0.83, 1.1, 1.2], "600 K": [1.0, 1.0, 1.1, 1.2], "900 K": [1.1, 1.1, 1.1, 1.2]}, "highest_power_factor_over_relaxation_time_1e10_W_per_m_K2_s": {"300 K": 9.4, "600 K": 28, "900 K": 53}, "doping_at_that_power_factor_per_cm3": {"300 K": 2e+20, "600 K": 3e+20, "900 K": 7e+20}, "seebeck_coefficient_at_that_power_factor_microvolt_per_K": {"300 K": 105, "600 K": 123, "900 K": 125}, "gap_of_these_bands_eV": 0.9}, "ground_state": {"method": "r²SCAN", "program": "dft", "energy_above_hull_meV_per_atom": 54, "magnetic_order": "none"}, "notes_on_the_results": {"notes": ["The bands are r²SCAN's, corrected by a fit to HSE06's own levels at 55 k-points. Near the edges the fit misses a point that is left out of it by about 2 meV, on average.", "The bands have a gap of 0.90 eV, against a gap of 0.35 eV in r²SCAN with spin–orbit coupling.", "Within 0.3 eV of their top, the valence bands have maxima at Γ (one valley), at Γ (one valley, 0.04 eV lower) and at Γ (one valley, 0.07 eV lower).", "The sums count the calculated bands' states within 1.2 eV of the band edges, with BoltzTraP2's limit on the Fermi function's argument (fd._FD_XMAX) set to 60. For the second set, our script finds the mean squared velocity at each energy in bins of 0.005 meV, on up to eight randomly shifted k-meshes.", "BoltzTraP2 interpolated the bands from 694 k-points that symmetry leaves distinct, and misses further points near the edges by about 2 meV. The crystal's lattice planes lie up to 8.0 Å apart, so each k-point near a band edge was put on a line of 20 across the zone, at right angles to those planes. As a check, the sums were repeated with lines of half as many, and with a Fourier series that is smoother from one line to the next, each time with other random shifts. That changes the given tables of Seebeck coefficients and conductivities by 2% or less, with a coefficient's size taken as at least 86 μV/K and at most 500.", "The undoped crystal's own electrons and holes change the coefficient by 10 μV/K or more up to 10¹⁸ per cm³ at 900 K, and the second set's often at heavier doping and lower temperature too. Those values hang on the gap, and on giving electrons and holes the same relaxation time.", "The undoped values hang on the gap, and the coefficient above all on the assumption that electrons and holes have the same relaxation time. At 600 K they hold only for a perfect crystal, since a real one's defects can outnumber so few carriers. At 300 K so few carriers cross the gap that they aren't given.", "The remaining notes are on the crystal's structure and ground state.", "In r²SCAN, a gap as narrow as this crystal's is often half the real one, or less."]}, "run_times": {"this_property": ["r²SCAN+SOC single point with band energies, 3 runs (6 atoms, 243 k-points): from 6 s (bands at 94 k-points) to 8 s (bands at 115 k-points) on 16 vCPUs (AMD EPYC), summing to 21 s.", "r²SCAN+SOC single point with band energies, 2 runs (6 atoms, 243 k-points): 10 s (bands at 19 k-points) and 11 s (bands at 4 k-points) on 4 vCPUs (AMD EPYC).", "Gaussian-process model of a hybrid's correction to the bands, 3 runs: 1 s each on 4 vCPUs (Intel Xeon), summing to 3 s.", "HSE06+SOC single point with band energies, 2 runs (6 atoms, 144 k-points, light settings): 43 s (bands at 16 k-points) and 49 s (bands at 20 k-points) on 16 vCPUs (AMD EPYC).", "r²SCAN+SOC single point with band energies, 2 runs (6 atoms, 243 k-points, bands at 236 k-points): 10 to 14 s each on 16 vCPUs (Intel Xeon).", "BoltzTraP2, band interpolation and Boltzmann transport, 3 runs (6 atoms, 5 bands): from 23 s (694 irreducible k-points) to 27 s (569 irreducible k-points) on 4 vCPUs (AMD EPYC), summing to 75 s.", "BoltzTraP2, band interpolation and search for valleys (6 atoms, 5 bands, 228 irreducible k-points): 5 s on 4 vCPUs (AMD EPYC).", "Together these used 43 vCPU-minutes."]}}